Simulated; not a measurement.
{"formula": "Sr4Ti3Nb2O15", "space_group": "R-3m", "property": "band gap", "method": {"name": "HSE06, without phonons or spin–orbit coupling, but for the values that name the coupling", "program": "dft", "known_error": "In our tests on 25 oxides of early transition metals to which it gave 2 to 4 eV, HSE06 missed the measured gap, mostly an edge of absorption, by 0.4 eV on average, and was usually too wide."}, "notes": ["Coordinates of k are in the reciprocal axes of the conventional cell."], "values": {"band_gap_eV": 3.12, "gap_type": "indirect", "valence_top_at": "zone-boundary point k = (0, 0, 1.5)", "conduction_bottom_at": "Γ", "least_direct_gap_eV": 3.19, "least_direct_gap_at": "Γ", "band_gap_with_spin_orbit_eV": 3.1}, "structure": {"cell": {"a": 5.551, "c": 34.091}, "sites": [["Sr", "6c", 0, 0, 0.0988], ["Sr", "6c", 0, 0, 0.3013], ["Ti", "3a", 0, 0, 0], ["Ti", "6c", 0, 0, 0.4], ["Nb", "6c", 0, 0, 0.2001], ["O", "9d", 0.5, 0, 0.5], ["O", "18h", 0.1634, 0.8366, 0.2357], ["O", "18h", 0.1666, 0.8334, 0.0331]], "relaxed_in": "r²SCAN", "starting_structure": "a calculated one from the Materials Project"}, "ground_state": {"method": "r²SCAN", "program": "dft", "energy_above_hull_meV_per_atom": 31, "band_gap_eV": 2.13, "magnetic_order": "none"}, "notes_on_the_results": {"notes": ["At their nearest, the two edges' k-points lie 0.28 Å⁻¹ apart.", "The gap with spin–orbit coupling is HSE06's, less the 0.02 eV that the coupling takes from the gap in r²SCAN on this structure."]}, "run_times": {"this_property": ["HSE06 single point with band energies (24 atoms, 32 k-points, bands at 1 k-point): 87 s on 16 vCPUs (Intel Xeon).", "r²SCAN+SOC single point with band energies (24 atoms, 32 k-points, with a search for the band edges over many further k-points): 17 s on 16 vCPUs (AMD EPYC).", "Together these used 28 vCPU-minutes.", "Of these, the runs added for a study of the band edges with spin–orbit coupling (methods run: r²SCAN+SOC) used 4.5 vCPU-minutes.", "A calculation may also rest on runs that weren't added for it."]}}